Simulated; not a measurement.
{"series": "Mo(CH3NCH2)(N(CH3)2)* → Mo(N(CH3)2)* + CH3NCH2*, on the clean faces of conductors", "what_changes": "the face", "about": "These values are gathered from the members' own records, and the series may have further members that aren't given here. A pair of members is compared in the methods that have both. The methods disagree on it if two put it in opposite orders, each by more than any stated margin, and it's otherwise too close to tell if one is within that margin. Signs are counted likewise. A percentage is null where the mean size is within the margin. Agreement between methods doesn't show that they're right.", "quantities": [{"quantity": "the reaction's energy, in eV", "methods_and_checks": ["Plane-wave PAW DFT. rev-vdW-DF2 made the structures and vibrations, from starts that learned potentials proposed, and r²SCAN+rVV10, optB88-vdW and RPBE are single points on those structures. optB88-vdW is close kin to rev-vdW-DF2, so their agreement shows little, and RPBE has no dispersion, so it binds large fragments too weakly. A star marks what is adsorbed. Each fragment is alone in its cell on a clean face, where a film that grows is crowded and rough. Energies are electronic, with no zero-point energy unless they say so. Against 9 binding energies of H, O and small molecules on Ru, Rh and Ir, derived from measurements, the mean absolute error was 0.33 eV (29% of the mean size) in rev-vdW-DF2, 0.49 (43%) in r²SCAN+rVV10, 0.33 (29%) in optB88-vdW and 0.29 (25%) in RPBE. In rev-vdW-DF2, all of them were too strong. RPBE's error is mostly that of NH₃ and two alkanes, which it binds too weakly or not at all. In rev-vdW-DF2, 7 differences between them of over 0.2 eV (0.61 on average) were 25% off, and 100% had the right sign. So rev-vdW-DF2 missed our pass mark (0.2 eV and 25%, with differences under 50% off and 85% right in sign). Trends between faces are barely tested. No measured case had a halogen, a precursor or a large ligand, or was on Mo or a compound. In all 26 whole reactions that were checked against tabulated enthalpies (of metal halides, carbonyls and RuO₄), all four methods put the way from the gaseous precursor to the film too far uphill, by a mean 1.6 to 1.9 eV a molecule (47% to 57% of the mean size). Their spread doesn't show this error, and how it's shared among the steps is unknown."], "members": [{"member": "Mo(110)", "rev-vdW-DF2": 0.54, "r²SCAN+rVV10": 0.56, "optB88-vdW": 0.53, "RPBE": 0.47}, {"member": "Mo(111)", "rev-vdW-DF2": -0.05, "r²SCAN+rVV10": -0.04, "optB88-vdW": -0.08, "RPBE": -0.04}, {"member": "Mo(321)", "rev-vdW-DF2": 0.14, "r²SCAN+rVV10": 0.08, "optB88-vdW": 0.2, "RPBE": -0.06}, {"member": "Mo₃Si(110)", "rev-vdW-DF2": 0.55, "r²SCAN+rVV10": 0.63, "optB88-vdW": 0.56, "RPBE": 0.55}, {"member": "Mo₅Si₃(110)", "rev-vdW-DF2": -0.23, "r²SCAN+rVV10": -0.32, "optB88-vdW": -0.23, "RPBE": -0.38}, {"member": "hexagonal MoSi₂(10-11)", "rev-vdW-DF2": -0.33, "r²SCAN+rVV10": -0.5, "optB88-vdW": -0.38, "RPBE": -0.31}, {"member": "tetragonal MoSi₂(110)", "rev-vdW-DF2": 0.62, "r²SCAN+rVV10": 0.57, "optB88-vdW": 0.6, "RPBE": 0.32}, {"member": "tetragonal MoSi₂(112)", "rev-vdW-DF2": 0.5, "r²SCAN+rVV10": 0.45, "optB88-vdW": 0.47, "RPBE": 0.33}, {"member": "β-Mo₂N(001)", "rev-vdW-DF2": 0.6, "r²SCAN+rVV10": 0.68, "optB88-vdW": 0.63, "RPBE": 0.75}], "agreement": {"margin": 0.05, "all methods but RPBE": {"on_each_member's_sign": {"agree": 8, "disagree": 0, "too_close_to_tell": 1}, "on_each_pair's_order": {"agree": 29, "disagree": 1, "too_close_to_tell": 6}}, "all methods": {"on_each_member's_sign": {"agree": 7, "disagree": 1, "too_close_to_tell": 1}, "on_each_pair's_order": {"agree": 26, "disagree": 3, "too_close_to_tell": 7}}, "r²SCAN+rVV10 against rev-vdW-DF2": {"on_each_member's_sign": {"agree": 8, "disagree": 0, "too_close_to_tell": 1}, "on_each_pair's_order": {"agree": 29, "disagree": 1, "too_close_to_tell": 6}, "mean_difference": -0.0256, "mean_absolute_difference_as_percent_of_the_mean_size": 17.1, "mean_absolute_difference_in_changes_between_members_as_percent_of_their_mean_size": 21.9}, "optB88-vdW against rev-vdW-DF2": {"on_each_member's_sign": {"agree": 8, "disagree": 0, "too_close_to_tell": 1}, "on_each_pair's_order": {"agree": 30, "disagree": 0, "too_close_to_tell": 6}, "mean_difference": -0.00444, "mean_absolute_difference_as_percent_of_the_mean_size": 6.7, "mean_absolute_difference_in_changes_between_members_as_percent_of_their_mean_size": 9.1}, "RPBE against rev-vdW-DF2": {"on_each_member's_sign": {"agree": 7, "disagree": 1, "too_close_to_tell": 1}, "on_each_pair's_order": {"agree": 26, "disagree": 3, "too_close_to_tell": 7}, "mean_difference": -0.0789, "mean_absolute_difference_as_percent_of_the_mean_size": 30.1, "mean_absolute_difference_in_changes_between_members_as_percent_of_their_mean_size": 37.6}}}, {"quantity": "the barrier, as the rise from the reactants to the highest of them, the top and the products, in eV", "methods_and_checks": ["Plane-wave PAW DFT. rev-vdW-DF2 made the structures and vibrations, from starts that learned potentials proposed, and r²SCAN+rVV10, optB88-vdW and RPBE are single points on those structures. optB88-vdW is close kin to rev-vdW-DF2, so their agreement shows little, and RPBE has no dispersion, so it binds large fragments too weakly. A star marks what is adsorbed. Each fragment is alone in its cell on a clean face, where a film that grows is crowded and rough. Energies are electronic, with no zero-point energy unless they say so. Against 15 barriers of small molecules on Ru, Rh, Ir and NiAl, derived from measurements (three are those of functionals that match molecular beams, one of them RPBE), the mean absolute error was 0.41 eV (46% of the mean size) in rev-vdW-DF2, 0.50 (55%) in r²SCAN+rVV10, 0.35 (39%) in optB88-vdW and 0.16 (18%) in RPBE. On average rev-vdW-DF2 put the 7 from the gas 0.56 eV (77%) too low, the 5 splittings on the surface 0.29 eV (31%) too low and the 3 recombinations 0.28 eV (22%) too high. In rev-vdW-DF2, 29 differences between them of over 0.2 eV (0.87 on average) were 58% off, and 86% had the right sign. So rev-vdW-DF2 missed our pass mark (0.2 eV and 25%, with differences under 50% off and 85% right in sign). RPBE met it. Trends between faces are barely tested. No measured case had a halogen, a precursor or a large ligand, or was on Mo or a silicide. In all 26 whole reactions that were checked against tabulated enthalpies (of metal halides, carbonyls and RuO₄), all four methods put the way from the gaseous precursor to the film too far uphill, by a mean 1.6 to 1.9 eV a molecule (47% to 57% of the mean size). Their spread doesn't show this error, and how it's shared among the steps is unknown."], "members": [{"member": "Mo(110)", "rev-vdW-DF2": 0.98, "r²SCAN+rVV10": 1.04, "optB88-vdW": 0.95, "RPBE": 0.94}, {"member": "Mo(111)", "rev-vdW-DF2": 0.63, "r²SCAN+rVV10": 0.69, "optB88-vdW": 0.55, "RPBE": 0.48}, {"member": "Mo(321)", "rev-vdW-DF2": 0.78, "r²SCAN+rVV10": 0.81, "optB88-vdW": 0.79, "RPBE": 0.67}, {"member": "Mo₃Si(110)", "rev-vdW-DF2": 1.2, "r²SCAN+rVV10": 1.23, "optB88-vdW": 1.17, "RPBE": 0.97}, {"member": "Mo₅Si₃(110)", "r²SCAN+rVV10": 1.04, "optB88-vdW": 1.03, "RPBE": 0.97}, {"member": "hexagonal MoSi₂(10-11)", "note": "On the lowest proposed path DFT couldn't converge this step's saddle, so the barrier is only an estimate, which may be too high or too low.", "rev-vdW-DF2": 0.18, "r²SCAN+rVV10": 0.11, "optB88-vdW": 0.14, "RPBE": 0.08}, {"member": "tetragonal MoSi₂(110)", "note": "On a rigid slab the saddle has no imaginary mode, so its lowest one is left out of the rates. ", "rev-vdW-DF2": 1.54, "r²SCAN+rVV10": 1.62, "optB88-vdW": 1.46, "RPBE": 1.29}, {"member": "tetragonal MoSi₂(112)", "rev-vdW-DF2": 1.28, "r²SCAN+rVV10": 1.38, "optB88-vdW": 1.24, "RPBE": 1.07}, {"member": "β-Mo₂N(001)", "note": "On a rigid slab the saddle has no imaginary mode, so its lowest one is left out of the rates.", "rev-vdW-DF2": 1.31, "r²SCAN+rVV10": 1.31, "optB88-vdW": 1.3, "RPBE": 1.4}]}]}